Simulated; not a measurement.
{"formula": "Ti4Co5In", "space_group": "P4/mmm", "property": "relaxed structure and formation energy", "method": {"name": "r²SCAN", "program": "dft", "known_error": "On magnetic metals in our tests, it missed measured formation enthalpies by 0.08 eV per atom and volumes by 2% on average. Its competing phases and elements may have used any of our builds. Put on one zero, their energies agreed within 0.13 meV per atom in nine of ten, but about one magnetic run in fifty ended in another state."}, "notes": ["A learned potential took the relaxation's first steps, and DFT finished it. No distortion of lower symmetry was looked for, except any that an order of spins or orbitals brings, so the crystal may be unstable against one.", "The hull is built from a list of measured and predicted phases of these elements, in the same method. Most of those were relaxed by a learned potential and then loosely by DFT, which in a few left the potential's cell as it was.", "In our tests the cohesive energies of 22 transition metals missed by 0.4 eV per atom on average, and a compound carries its elements' errors in proportion.", "The states at the Fermi level are averaged over about 0.1 eV.", "A label such as Ti1 counts that element's sites, in the structure's order.", "The formation energy is relative to ω-Ti (lower in r²SCAN than its usual form), ferromagnetic fcc Co (lower in r²SCAN than its usual form) and tetragonal In.", "Our list of phases has no other structure of this formula, so none was compared.", "r²SCAN puts the magnetic metals Cr, Fe and Co too low in energy beside many of their compounds, so one that has been made can seem unstable, most of all where that element is among its competing phases. In our tests, the formation energies of CoSb, Co₂P, Zr₂Co, HfCo₂, FeGe, FeSi and Cr₃Si lay about 0.1 to 0.2 eV per atom above measured ones, but those of Pt's alloys with Cr or Fe (CrPt₃, FePt, FePt₃ and Fe₃Pt) lay about as far below.", "r²SCAN can give a metal moments that are too large, or that the real one lacks, and can choose the wrong order."], "structure": {"cell": {"a": 3.007, "c": 15.143}, "sites": [["Ti", "2g", 0, 0, 0.0989], ["Ti", "2g", 0, 0, 0.2968], ["Co", "1c", 0.5, 0.5, 0], ["Co", "2h", 0.5, 0.5, 0.1954], ["Co", "2h", 0.5, 0.5, 0.3836], ["In", "1b", 0, 0, 0.5]], "relaxed_in": "r²SCAN", "before_relaxation": {"source": "a calculated one from the Alexandria database", "space_group": "P4/mmm", "cell": {"a": 3, "c": 15.158}, "sites": [["Ti", "2g", 0, 0, 0.0975], ["Ti", "2g", 0, 0, 0.2948], ["Co", "1c", 0.5, 0.5, 0], ["Co", "2h", 0.5, 0.5, 0.1942], ["Co", "2h", 0.5, 0.5, 0.3804], ["In", "1b", 0, 0, 0.5]]}}, "values": {"formation_energy_eV_per_atom": -0.339, "energy_above_hull_meV_per_atom": 29, "cohesive_energy_eV_per_atom": 4.82, "band_gap_eV": 0.0, "states_at_fermi_level_per_eV_per_atom": 0.44, "unenhanced_sommerfeld_coefficient_mJ_per_K2_per_mol_of_atoms": 1.04, "density_g_per_cm3": 7.29, "volume_Å3_per_atom": 13.69, "magnetic_order": "ferromagnetic", "kind_of_order_is_decided_in_this_method": true, "net_moment_μB_per_formula_unit": 4.19, "dimensions_of_bonding": 3, "is_polar": false, "nearest_neighbours_Å": {"Ti–Co": 2.5, "Co–In": 2.76}, "neighbours": {"Ti1": "8 Co (4 at 2.58 and 4 at 2.60 Å) and 6 Ti (1 at 2.99, 1 at 3.00 and 4 at 3.01 Å)", "Ti2": "8 Co (4 at 2.50 and 4 at 2.62 Å), 5 Ti (1 at 3.00 and 4 at 3.01 Å) and 1 In at 3.08 Å", "Co1": "8 Ti at 2.60 Å and 6 Co (2 at 2.96 and 4 at 3.01 Å)", "Co2": "8 Ti (4 at 2.58 and 4 at 2.62 Å) and 6 Co (1 at 2.85, 1 at 2.96 and 4 at 3.01 Å)", "Co3": "4 Ti at 2.50 Å, 4 In at 2.76 Å and 5 Co (1 at 2.85 and 4 at 3.01 Å)", "In": "8 Co at 2.76 Å, 4 In at 3.01 Å and 2 Ti at 3.08 Å"}, "lowest_mixture_of_other_formulas": [{"formula": "Ti3Co4In", "space_group": "R-3m", "share_of_atoms": 0.8, "formation_energy_eV_per_atom": -0.358, "structure_is_by_analogy": true}, {"formula": "TiCo", "space_group": "Pm-3m", "share_of_atoms": 0.2, "formation_energy_eV_per_atom": -0.408, "structure_is_from": "the Materials Project"}], "energy_above_that_mixture_meV_per_atom": 29}, "notes_on_the_results": {"notes": ["The relaxed crystal is itself among the listed phases, one from Alexandria."]}, "run_times": {"relaxation_and_ground_state": ["The learned potential PET-OMat, first guess at the structure, which DFT may not use (10 atoms): 8 s on 4 vCPUs (AMD EPYC).", "r²SCAN single point, 2 runs (10 atoms, spin-polarised): 23 s (64 k-points) and 49 s (324 k-points, light settings) on 4 vCPUs (AMD EPYC).", "r²SCAN relaxation, 3 runs (spin-polarised): from 16 s (10 atoms, 324 k-points, 5 steps) to 62 s (20 atoms, 144 k-points, 6 steps) on 16 vCPUs, summing to 1.8 min.", "r²SCAN single point, 8 runs (10 atoms, light settings): from 11 s (324 k-points) to 25 s (324 k-points, spin-polarised) on 4 vCPUs (AMD EPYC), summing to 2.8 min.", "r²SCAN single point, 23 runs (spin-polarised): from 10 s (20 atoms, 162 k-points, light settings) to 82 s (40 atoms, 128 k-points, light settings) on 16 vCPUs, summing to 8.2 min.", "r²SCAN single point with band energies (10 atoms, 676 k-points, bands at 169 k-points, spin-polarised): 26 s on 16 vCPUs (Intel Xeon).", "Together these used 3.0 vCPU-hours."]}}